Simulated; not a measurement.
{"material": "amorphous Si₄₁C₂₅B₂₃H₁₁ at 2.275 g/cm³", "nominal_atomic_percent": {"B": 23.0, "C": 25.0, "H": 11.0, "Si": 41.0}, "how_its_cells_were_made": "Learned potentials (NEPs) cooled 6 melts of about 108 atoms (starting temperature 2900 to 3400 K) at 6.2 to 30 K/ps, at the stated density. Of several coolings of each, the amorphous one of lowest energy was annealed by the learned potential PET-MAD. The amorphous ones were 2 from NEP89 and 4 from the NEP fitted to PBEsol. VASP, in r²SCAN+rVV10 without spin, then relaxed each glass's atoms at 0 K. Springs hindered gas molecules from forming while it was hot. The density is an input. So fast a quench leaves far more dangling bonds than a real film has, and the composition may really crystallise or unmix.", "cell": "Number 4 of 6. One cell's values scatter about the glass's.", "atoms_in_the_cell": {"B": 25, "C": 27, "H": 11, "Si": 44}, "structure": {"method": "A learned potential's quench, last relaxed in r²SCAN+rVV10 by our DFT code.", "cubic_cell_side_angstrom": 11.036, "positions_angstrom": {"B": [[2.51, 9.69, 10.16], [3.39, 2.73, 4.54], [1.81, 9.54, 8.34], [5.45, 0.27, 0.43], [1.44, 7.73, 8.62], [8.14, 1.5, 7.78], [0.18, 9.03, 8.82], [3.72, 3.69, 10.33], [0.37, 10.57, 6.14], [10.24, 5.06, 2.78], [2.43, 7.71, 10.32], [10.18, 5.83, 0.06], [3.05, 6.32, 0.09], [8.33, 2.52, 9.86], [1.74, 6.25, 7.72], [0.9, 10.15, 9.85], [6.69, 3.3, 5.42], [4.44, 8.03, 8.28], [3.05, 8.57, 9.0], [1.82, 3.58, 2.0], [3.61, 3.34, 2.01], [6.41, 7.18, 2.84], [7.97, 0.89, 5.01], [6.53, 9.96, 3.99], [2.05, 10.52, 6.58]], "C": [[4.41, 3.02, 3.39], [7.97, 10.74, 3.84], [9.37, 1.81, 2.06], [5.33, 10.99, 4.56], [9.8, 2.98, 9.95], [6.25, 1.11, 1.67], [9.51, 4.27, 3.97], [7.13, 3.91, 2.2], [8.1, 0.99, 9.31], [7.29, 2.18, 4.5], [9.84, 4.86, 1.26], [9.91, 7.35, 11.0], [6.12, 8.42, 3.88], [0.03, 0.33, 10.32], [1.03, 2.84, 0.8], [9.61, 9.48, 8.66], [6.96, 3.12, 10.29], [7.04, 9.27, 6.89], [4.42, 3.57, 0.71], [7.84, 6.86, 2.31], [10.28, 9.59, 5.66], [6.62, 4.81, 5.0], [8.59, 0.71, 6.53], [5.22, 6.08, 2.54], [8.32, 9.93, 0.68], [10.2, 8.62, 3.0], [8.69, 7.06, 5.46]], "H": [[5.5, 0.54, 7.46], [10.93, 5.97, 3.11], [4.36, 3.86, 9.32], [5.98, 8.35, 0.61], [7.82, 2.66, 7.64], [1.14, 7.06, 1.99], [0.41, 7.04, 5.01], [3.43, 5.34, 4.58], [6.04, 2.97, 6.37], [2.52, 0.54, 6.97], [3.7, 2.6, 5.69]], "Si": [[3.66, 6.65, 7.09], [3.55, 6.3, 3.42], [7.99, 5.31, 1.29], [3.62, 9.09, 6.57], [4.81, 5.53, 0.68], [8.01, 0.38, 1.95], [9.25, 10.69, 10.09], [5.76, 4.47, 3.34], [11.02, 1.79, 9.1], [8.87, 9.94, 6.94], [2.23, 5.46, 9.53], [2.88, 9.7, 2.53], [2.1, 5.58, 1.76], [10.44, 1.4, 6.66], [6.55, 9.56, 10.93], [6.37, 1.37, 9.91], [9.78, 10.23, 3.92], [1.43, 2.76, 3.85], [5.79, 5.94, 6.31], [4.22, 8.37, 4.14], [10.25, 7.92, 4.81], [10.96, 1.02, 2.9], [10.78, 3.54, 5.36], [5.71, 1.52, 3.53], [10.18, 3.05, 0.79], [6.77, 5.03, 10.33], [3.39, 10.89, 0.48], [5.6, 10.45, 6.45], [9.6, 7.71, 9.11], [8.4, 2.97, 3.19], [3.38, 10.58, 4.62], [8.24, 5.64, 4.34], [9.01, 8.22, 1.52], [10.68, 4.58, 9.45], [6.95, 7.88, 5.6], [6.4, 8.46, 8.6], [0.8, 8.66, 2.13], [0.12, 5.11, 7.16], [9.17, 6.32, 7.22], [6.18, 2.87, 0.98], [7.07, 6.13, 8.3], [1.13, 0.93, 0.8], [0.62, 8.34, 10.83], [1.7, 3.16, 10.13]]}}, "density": {"method": "It's an input.", "g_per_cm3": 2.28}, "pressure": {"method": "The static pressure at that density, in r²SCAN+rVV10 by our DFT code.", "known_error": "It was within 1.5 GPa of VASP's in 19 films. It depends on the quench, and isn't a prediction of a deposited film's stress.", "gpa": -6.0}, "thermal_conductivity": {"method": "Calculated by the harmonic theory of Allen and Feldman, in r²SCAN+rVV10 without spin, by our plane-wave PAW DFT code. That relaxed the cell's atoms again at its volume, to 0.003 eV/Å, and found its force constants by perturbation theory, at 500 eV and the k-point (¼, ¼, ¼). They were interpolated to 4×4×4 wavevectors, with the long-ranged forces of the Born charges. A mode's diffusivity sums its couplings to the others by the heat flux, and we gave that sum's delta function a Gaussian's standard deviation of 1.6 meV, which is four spacings of the lower half of the modes. The modes have Bose–Einstein statistics, and the structure is frozen at every temperature. Anharmonicity, the long free paths of sound waves, any electrons' heat and a film's interfaces are left out.", "known_error": "It failed its check, and can read far too low. For 17 films of silicon nitride, silicon and carbon at room temperature, it gave a median 0.7 of the measured value, and 0.4 to 1.0 for eight in ten. It told them apart no better than one constant does. Hydrogenated silicon came out at a third of the measured value, and a bulk diamond-like carbon at under a tenth. Three carbon films read 0.8 to 1.5 at room temperature, and 0.4 to 0.9 at 100 K.", "cautions": ["Some of these results are doubtful; see the notes after them."], "at_300_k_w_per_m_k": 0.821, "along_x_y_and_z_at_300_k_w_per_m_k": [0.828, 0.843, 0.79], "by_temperature_w_per_m_k": {"100 K": 0.372, "150 K": 0.555, "200 K": 0.68, "250 K": 0.763, "300 K": 0.821, "400 K": 0.891, "500 K": 0.93, "600 K": 0.953}, "notes_on_the_results": {"cautions": ["In this cell, halving or doubling the Gaussian changes the value at 100 K by 17%."]}}, "dielectric_response": {"method": "Perturbation theory in r²SCAN+rVV10 by our DFT code, on a shifted 2×2×2 mesh, with the ions' part from the harmonic modes at Γ. One soft mode can dominate that part in a cell.", "known_error": "These weren't checked against measurements, and defect levels in a quenched cell's gap can inflate them. In 16 cells the electronic constant was a median 7% above that of a method in VASP, and the static one 11%.", "electronic_dielectric_constant": 10.9, "static_dielectric_constant": 14.9, "mean_born_charges_e": {"B": 0.36, "C": -2.73, "H": -0.6, "Si": 1.62}}, "run_times": ["r²SCAN+rVV10 relaxation, perturbation theory with a field and Allen–Feldman sums in our DFT code (107 atoms): 844 s on 16 vCPUs (AMD EPYC)."]}